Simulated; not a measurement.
{"film": "NbSi2", "face": "NbSi₂(10-12)", "precursor": "NbCp(CO)4", "co_reactants": ["SiH3CH3"], "abbreviations": {"CpH": "cyclopentadiene, C5H6", "Cp": "cyclopentadienyl, C5H5"}, "about": "A calculated cycle of thermal atomic layer deposition (ALD), in growth on one face of the film itself, so it says nothing of nucleation on another material. Its values are calculated, and use a measurement only where they say so. The precursor and the process may never have been tried, and volatility wasn't calculated. * marks an adsorbed species, (g) a gas and (s) a solid. Formulas show which atoms are joined, and no multiple bonds.", "caveat": "In rev-vdW-DF2's tests of this slab with Cl, CO and an adatom, a finer k-mesh than the energies' moved an energy of adsorption by up to 0.006 eV (0.5%), a wider cell (where the site was the same) by 0.01 eV (1.0%), and more held layers by 0.03 eV (2.5%), where the percentages are of those energies' mean size.", "series": ["Thermal ALD on NbSi₂(10-12) with SiH3CH3, in which the metal's precursor changes", "Thermal ALD on NbSi₂(10-12) from NbCp(CO)4, in which the co-reactant changes", "Thermal ALD from NbCp(CO)4 and SiH3CH3, in which the film or its face changes"], "conditions": "NbCp(CO)4 at 10 Pa for 2 s, then SiH3CH3 at 100 Pa for 10 s, each followed by 5 s in vacuum.", "method": {"slab": "The slab was cut from the crystal at rev-vdW-DF2's lattice (a = 4.810, c = 6.607 Å), and is 7.6 Å thick, with its lowest 52% of atoms held and Si outermost. In rev-vdW-DF2 it had the lowest surface energy, by only 1 to 3%, of 24 endings of 6 low-index faces that aren't polar, each in its smallest cell, at chemical potentials midway between those of the film's equilibria with its two neighbouring solids.", "dft": "Plane-wave PAW DFT in our DFT code. Each adsorbed fragment and each step was calculated alone on a slab about 11 to 14 Å wide. Learned potentials proposed poses and paths, and rev-vdW-DF2 gave the structures and the adsorbates' harmonic vibrations. r²SCAN+rVV10, optB88-vdW and RPBE are single points on those. optB88-vdW is close kin to rev-vdW-DF2, so their agreement shows little. RPBE has no dispersion, and can leave a molecule unbound on those structures, which acts as a false barrier to its landing, so its kinetics means little for bulky precursors.", "network": "The steps were listed by rule: the loss of each ligand, the scissions of small fragments, chosen transfers of H and of ligands, and the ways to volatile products. A step outside that list may be faster. A metal complex or silane that any of our cycles doses is taken only in the pose in which it lands, even where a step makes it on the face. Some have a form that is lower by 0.2 to about 2 eV, so such a step can be far too slow. A larger ligand breaks down only by the one or two routes that a rough search with the learned potential PET-MAD found easiest, and takes H in one order. That choice matters: for one Ru precursor, adding other cycles' carbon fragments cut the growth 7 to 600 times, and the precursor's own deposition thousands of times.", "rates": "Harmonic transition-state theory, on the adsorbates' own modes less a saddle's lowest, with those under 50 cm⁻¹ raised to that, and ideal gases with their full entropy. There's no tunnelling, and equivalent paths count once. Diffusion and a molecule's landing in its adsorbed state are assumed to have no barrier. An atom joins or leaves a solid, with no barrier, as a bare adatom. On a flat face a lone one usually lies well above the solid, so the last ligand may leave more easily at a real step or island. A metal atom can also do so with one of the face's O, as at a kink, and in a further run with one halogen. Either can give etching, which may or may not be real. Where DFT's layers of a compound film's own elements, or of Al or Zn, gather into islands, atoms also pass straight between those and the solids, which can speed etching as well as growth, though a step's values are a lone adatom's. Other atoms first have to leave theirs.", "simulation": "Our own mean-field rate equations, with 15 sites a nm² and nothing fitted to measurements, ran from the clean face for up to 100 cycles. Residues can go on building up for thousands, so even a growth that isn't marked as still changing may later fall, or stop. By-products never return, one with a metal, Si or B but no C or H leaves no faster than its vapour pressure in that functional allows (where it isn't also a reactant, and the calculated solids and 100 Pa of O2 can make it up; RPBE's is often many powers of ten above the others', and can give false etching), and the face keeps its structure. In a cycle, residues stay on top and block the face, and a solid that their chemical potentials favour is only noted. The precursor was also run by itself, on the steps that all its cycles on this face share, and once more with its metal's carbides, nitrides, oxides and phosphides free to grow and one atomic layer of the film within reach. Any carbon of its own can also become graphite, with no barrier, in a third such run, and in no other. In those three its own O, and its N except on a nitride, are crowded as its other fragments are. No other solid has a surface of its own, so the model can miss the growth of an oxide that ends a real window. The cycles ended sooner only where they repeated exactly, or were very slow to integrate. Any others are marked as still changing if their deposit varied by over 5% plus 0.005 atoms a nm² in the last 30, unless they swing. A swing's mean can depend on the time steps. The metal and each calculated compound of the film's two elements can grow, with no barrier to nucleation or to mixing, though a bare metal atom reaches a compound only through its pure solid, and one atomic layer of the earlier film can react in each cycle, or in the whole of a reactant's run by itself. Many windows rest on that depth. Si or B that nothing takes up stays adsorbed, so its dose limits itself by assumption. Bare foreign adatoms that are under 1e-20 a site name no solid, unless the face also holds islands of them, or bare carbon chains.", "crowding": "A fragment's binding weakens as in DFT's layers of it, or of one with the same two or more atoms other than H, and steeply beyond the densest, which a small cell can make too sharp for a large ligand. Any other, and NH3, is raised by the layer's spreading pressure times its van der Waals footprint, and if it's volatile by at most its binding. Any attraction in DFT's layers is left out, unless single atoms gather into islands. A gas with a calculated vapour pressure counts as volatile above 1e-4 Pa, a sharp switch that can itself start or stop the growth. Only this cycle's own layers lend their curves, so another cycle on this face may crowd the same fragment differently. A molecule that may lie on top of the layer takes almost no room, so one that evaporates slowly can pile up past a layer. A metal complex's saddle is raised as its reactants are, and any other by the mean of its two sides. There are no hydrogen bonds between unlike species, so NH3 and H2O are hindered too much. In 5678 of our rev-vdW-DF2 calculations of a fragment or a saddle in a layer of another, made after this rule was chosen, the mean rise was 0.52 eV, and 0.80 eV by this rule, whose mean error was 0.50 eV (77% of the rises' mean size). 40% of those layers were of O, CO, Cl or F, and 75% on pure metals. A full layer can jam, since a step's products need their whole size in it, which can give a false lack of growth. Growth can be very sensitive to those sizes: making one residue 7% smaller cut one cycle's a hundredfold, and giving fragments that differ only in H their own sizes, in place of one, moved some onsets by over 200 K, in several functionals alike. The model also assumes that H crowds only H, that bare metal atoms crowd only each other, that a co-reactant's own O, N, halogen, Si, B, Al or Zn species crowd only each other (but for O beside a halide or oxide precursor), and that all the rest crowd each other. In DFT's layers those groups do crowd each other. The assumption stands in for a real layer's defects and for reactions on top of it, so the groups' amounts can add up to more than a real face holds. One further run has a single group. Where a layer was calculated in two cells, and its lone fragment binds more strongly in the wider one than in the narrower, that gain is left out, as is any smaller repulsion."}, "checks_against_measurements": ["This model missed our pass mark against published processes (70% of each outcome right, and temperatures within 50 K, better than guessing their median and 75% in order). So did an earlier version, whose cases guided its changes. It ran at its own doses, on flat faces, and is fitted to no case, but wasn't built blind to any. Growth counted, self-limited or not, at any temperature that the paper tried, unless one foreign solid stayed favoured. The figures are rev-vdW-DF2's. Its new cases are too few for a pass. Of 6 processes that grew the metal, it grew it in 3, but all of those are just old cases with one more dose. In 6 that grew an oxide or a nitride, it grew no metal, but nothing else either. For 7 precursors, its temperatures of decomposition were a mean 219 K from the published ones (42% of the absolute temperature; +162 K with its sign), or 120 K (23%; +40 K) if their carbon can become graphite, against 85 K for guessing their median. Many of the published ones are only upper bounds, and one is disputed. On the old cases, which are no test of the changes, it grew the metal in 19 of the 24 that did (RPBE in 4, and rev-vdW-DF2 in 2 if every adsorbate crowds every other), and wrongly in 3 of the 11 that didn't. It was off by 78 K (16%; +58 K) in 18 lowest reported temperatures of growth, against 47 K for guessing, and by 267 K (50%; +255 K) in 8 of decomposition, or 126 K (24%; +37 K) with graphite, against 86 K. Temperatures outside 50 to 650 °C count as those ends, and without graphite 9 of the 15 precursors didn't decompose below 650 °C. Most of the processes that grew the metal burn the ligands of Ru, Rh or Ir, and none confirms the model's growth from a chloride, or of a silicide or an aluminide.", "Against the tabulated enthalpies of 26 whole reactions of 12 precursors (halides, carbonyls and RuO₄), for each molecule of precursor, the mean absolute error was 1.57 eV (47% of the mean size) in rev-vdW-DF2, 1.59 (47%) in r²SCAN+rVV10, 1.94 (57%) in optB88-vdW and 1.76 (52%) in RPBE. Every one was too far uphill in every method, so the methods' spread doesn't show this error. VASP repeated three of them in all but RPBE, and was a further 0.05 to 0.36 eV uphill (2% to 13% of the error). In rev-vdW-DF2, 93 differences between them of over 0.3 eV (5.1 on average) were 15% off, and 95% had the right sign. So rev-vdW-DF2 missed our pass mark (0.5 eV and 15%). For 3 that burn two precursors' ligands, the mean absolute error was 5.53 eV (8.9% of the mean size) in rev-vdW-DF2, 4.46 (7.1%) in r²SCAN+rVV10, 5.67 (9.1%) in optB88-vdW and 4.88 (7.8%) in RPBE. So rev-vdW-DF2 missed our pass mark (the same).", "Against 15 barriers of small molecules on Ru, Rh, Ir and NiAl, derived from measurements (three are those of functionals that match molecular beams, one of them RPBE), the mean absolute error was 0.41 eV (46% of the mean size) in rev-vdW-DF2, 0.50 (55%) in r²SCAN+rVV10, 0.35 (39%) in optB88-vdW and 0.16 (18%) in RPBE. On average rev-vdW-DF2 put the 7 from the gas 0.56 eV (77%) too low, the 5 splittings on the surface 0.29 eV (31%) too low and the 3 recombinations 0.28 eV (22%) too high. In rev-vdW-DF2, 29 differences between them of over 0.2 eV (0.87 on average) were 58% off, and 86% had the right sign. So rev-vdW-DF2 missed our pass mark (0.2 eV and 25%, with differences under 50% off and 85% right in sign). RPBE met it. Trends between faces are barely tested. No measured case had a halogen, a precursor or a large ligand, or was on Mo or a silicide.", "Against 9 binding energies of H, O and small molecules on Ru, Rh and Ir, derived from measurements, the mean absolute error was 0.33 eV (29% of the mean size) in rev-vdW-DF2, 0.49 (43%) in r²SCAN+rVV10, 0.33 (29%) in optB88-vdW and 0.29 (25%) in RPBE. In rev-vdW-DF2, all of them were too strong. RPBE's error is mostly that of NH₃ and two alkanes, which it binds too weakly or not at all. In rev-vdW-DF2, 7 differences between them of over 0.2 eV (0.61 on average) were 25% off, and 100% had the right sign. So rev-vdW-DF2 missed our pass mark (0.2 eV and 25%, with differences under 50% off and 85% right in sign). Trends between faces are barely tested. No measured case had a halogen, a precursor or a large ligand, or was on Mo or a compound."], "this_network": {"fragments": 86, "steps": {"with a saddle": 118, "with no saddle on their lowest proposed path": 2, "with an estimated top": 2}, "layers": 16}, "how_steps_are_given": "Each functional's list is the reaction energy and the barrier (electronic, in eV), and log10 of the rate constant per second at 200, 300 and 400 °C. All are for the bare face, and count from reactants that lie apart, so crowding changes them. A rate is the constant times each reactant's coverage, and a landing's is for one site at its dose's pressure. The bonds and the prefactor are rev-vdW-DF2's, and the prefactor goes with the electronic barrier at 300 °C. The lists of fastest steps rank only scissions, chosen transfers and desorption, and not additions or most other reverse steps, which may be faster.", "cycle": {"simulation": "rev-vdW-DF2's at 400 °C", "outcome": "no growth of NbSi2, with solid SiC favoured", "route": "A closed route for one unit of film, which doesn't run at any useful rate. It's pieced together from the commonest steps in any of that simulation's cycles, with a preference for taking up a co-reactant and for ordinary by-products.", "net": {"reaction": "NbCp(CO)4(g) + 2 SiH3CH3(g) → NbSi2(s) + 5/3 CH3CCH(g) + 4 CO(g) + 7/6 H2(g) + 2 CH4(g)", "electronic energy, and free energy at 200, 300 and 400 °C with each gas at 1 bar, in eV": {"rev-vdW-DF2": [3.62, -0.37, -1.17, -1.95], "r²SCAN+rVV10": [3.83, -0.16, -0.96, -1.74], "optB88-vdW": [3.91, -0.07, -0.87, -1.66], "RPBE": [2.99, -1.0, -1.79, -2.58]}, "agreement": "The functionals agree on the sign at 300 °C, where they differ by up to 0.92 eV, or 77% of its mean size.", "by_other_methods": {"about": "Enthalpy at 298 K, partly from measurement. The gases and the solid's free atoms are in each method, in Gaussians, with rev-vdW-DF2's vibrations. The atoms condense by their elements' measured enthalpies of sublimation (CRC Handbook, 2000), and a compound forms from its elements in rev-vdW-DF2. It has no spin–orbit coupling, whose lowering of a heavy atom would put deposition further downhill. No rate or simulation uses it. Against the tabulated enthalpies of 12 reductions of gaseous halides and oxides by H₂, the mean absolute error was 0.46 eV (20% of the mean size) in ωB97M-V, 0.55 (23%) in ωB97M(2) and 0.35 (15%) in CCSD(T). So ωB97M-V missed our pass mark (0.5 eV and 15%). On the 26 reactions by which the slabs' methods were checked, the mean absolute error was 0.72 eV (21% of the mean size) in ωB97M-V, 0.85 (25%) in ωB97M(2) and 0.32 (9.4%) in CCSD(T). On the 3 that burn ligands, the mean absolute error was 1.68 eV (2.7% of the mean size) in ωB97M-V, 1.68 (2.7%) in ωB97M(2) and 0.32 (2.1%) in CCSD(T) (on the 1 that gave a value). No scored case had Rh or Ir.", "enthalpy_at_25_°C_eV": {"CCSD(T)": 1.62, "ωB97M-V": 1.44, "ωB97M(2)": 2.02}}}, "doses": [{"dose": "NbCp(CO)4", "sum": "NbCp(CO)4(g) → Nb(cyclo[CCHCHCHCH])* + 4 CO(g) + 1/2 H2(g)", "steps": [{"step": "NbCp(CO)4(g) → NbCp(CO)4*", "rev-vdW-DF2": [-1.59, 0.0, 3.7, 3.6, 3.6], "r²SCAN+rVV10": [-1.74, 0.0, 3.7, 3.6, 3.6], "optB88-vdW": [-1.5, 0.0, 3.7, 3.6, 3.6], "RPBE": [0.58, 0.58, -9.5, -8.3, -7.4]}, {"step": "NbCp(CO)4* → NbCp(CO)3* + CO*", "rev-vdW-DF2": [-1.4, 0.34, 9.6, 10.2, 10.7], "r²SCAN+rVV10": [-1.46, 0.41, 8.8, 9.6, 10.1], "optB88-vdW": [-1.44, 0.34, 9.7, 10.3, 10.7], "RPBE": [-1.5, 0.34, 9.6, 10.2, 10.7], "bonds_at_the_saddle": "Nb–C 2.87 Å", "log10_prefactor": 13.2}, {"step": "NbCp(CO)3* → NbCp(CO)2* + CO*", "rev-vdW-DF2": [-0.62, 0.45, 8.9, 9.7, 10.2], "r²SCAN+rVV10": [-0.75, 0.46, 8.8, 9.6, 10.2], "optB88-vdW": [-0.55, 0.5, 8.3, 9.2, 9.8], "RPBE": [-0.55, 0.32, 10.3, 10.8, 11.2], "bonds_at_the_saddle": "Nb–O 3.18 Å", "log10_prefactor": 13.6}, {"step": "NbCp(CO)2* → NbCp(CO)* + CO*", "rev-vdW-DF2": [-0.51, 0.34, 9.1, 9.8, 10.2], "r²SCAN+rVV10": [-0.44, 0.44, 8.1, 8.9, 9.5], "optB88-vdW": [-0.52, 0.43, 8.1, 9.0, 9.5], "RPBE": [-0.46, 0.51, 7.4, 8.3, 9.0], "bonds_at_the_saddle": "Nb–C 2.37 Å", "log10_prefactor": 12.8}, {"step": "NbCp(CO)* → Nb(Cp)* + CO*", "note": "Its lowest proposed path had no saddle. Any further barrier is the height of a pose on that path over the lowest one.", "rev-vdW-DF2": [-0.18, 0.31, 10.2, 10.8, 11.3], "r²SCAN+rVV10": [-0.2, 0.31, 10.3, 10.9, 11.3], "optB88-vdW": [-0.08, 0.36, 9.7, 10.4, 10.9], "RPBE": [-0.82, 0.0, 13.0, 13.1, 13.1], "log10_prefactor": 13.6}, {"step": "Nb(Cp)* → Nb(cyclo[CCHCHCHCH])* + H*", "rev-vdW-DF2": [0.16, 1.55, -2.4, 0.1, 2.0], "r²SCAN+rVV10": [0.12, 1.67, -3.8, -1.0, 1.0], "optB88-vdW": [0.2, 1.66, -3.7, -0.9, 1.1], "RPBE": [0.36, 1.77, -4.8, -1.8, 0.3], "bonds_at_the_saddle": "C–H 1.71 Å", "log10_prefactor": 13.8}, {"step": "CO* → CO(g)", "times": "4", "rev-vdW-DF2": [1.41, 1.41, 1.3, 3.7, 5.4], "r²SCAN+rVV10": [1.46, 1.46, 0.8, 3.3, 5.1], "optB88-vdW": [1.37, 1.37, 1.7, 4.1, 5.8], "RPBE": [1.02, 1.02, 5.4, 7.2, 8.4], "log10_prefactor": 16.2}, {"step": "2 H* → H2*", "times": "1/2", "note": "Its top is the highest of several saddles.", "rev-vdW-DF2": [0.68, 1.35, -0.7, 1.9, 3.7], "r²SCAN+rVV10": [0.78, 1.51, -2.5, 0.4, 2.5], "optB88-vdW": [0.68, 1.31, -0.3, 2.2, 4.0], "RPBE": [0.61, 0.1, 2.6, 4.3], "bonds_at_the_saddle": "H–H 0.77 Å", "log10_prefactor": 13.7}, {"step": "H2* → H2(g)", "times": "1/2", "rev-vdW-DF2": [0.23, 0.23, 13.0, 13.1, 13.1], "r²SCAN+rVV10": [0.3, 0.3, 12.4, 12.8, 13.1], "optB88-vdW": [0.16, 0.16, 13.0, 13.1, 13.1], "RPBE": [0.02, 0.02, 13.0, 13.1, 13.1], "log10_prefactor": 15.1}]}, {"dose": "SiH3CH3", "sum": "Nb(cyclo[CCHCHCHCH])* + 2 SiH3CH3(g) → NbSi2(s) + 5/3 CH3CCH(g) + 2/3 H2(g) + 2 CH4(g)", "steps": [{"step": "Nb(cyclo[CCHCHCHCH])* → Nb* + cyclo[CCHCHCHCH]*", "note": "Its top is the highest of several saddles.", "rev-vdW-DF2": [1.46, 2.76, -15.9, -10.8, -7.2], "r²SCAN+rVV10": [1.2, 2.89, -17.2, -11.9, -8.2], "optB88-vdW": [1.45, 2.73, -15.5, -10.5, -7.0], "RPBE": [1.72, 2.91, -17.4, -12.1, -8.3], "bonds_at_the_saddle": "Nb–C 3.70 Å", "log10_prefactor": 13.5}, {"step": "cyclo[CCHCHCHCH]* → cyclo[CCCHCHCH]* + H*", "rev-vdW-DF2": [-0.41, 1.01, 4.5, 6.0, 7.1], "r²SCAN+rVV10": [-0.51, 1.19, 2.6, 4.5, 5.8], "optB88-vdW": [-0.38, 1.08, 3.8, 5.5, 6.6], "RPBE": [-0.28, 1.09, 3.7, 5.3, 6.6], "bonds_at_the_saddle": "C–H 1.56 Å", "log10_prefactor": 15.0}, {"step": "cyclo[CCCHCHCH]* → CHCHCHCC*", "rev-vdW-DF2": [-0.07, 1.82, -4.8, -1.5, 0.8], "r²SCAN+rVV10": [0.08, 2.07, -7.4, -3.7, -1.0], "optB88-vdW": [-0.06, 1.74, -3.9, -0.8, 1.4], "RPBE": [0.18, 1.68, -3.2, -0.2, 1.9], "bonds_at_the_saddle": "C–C 2.32 Å", "log10_prefactor": 14.5}, {"step": "CHCHCHCC* → CHCC* + C2H2*", "rev-vdW-DF2": [0.37, 1.68, -3.7, -0.7, 1.5], "r²SCAN+rVV10": [0.25, 1.77, -4.7, -1.5, 0.8], "optB88-vdW": [0.29, 1.68, -3.8, -0.7, 1.4], "RPBE": [0.23, 1.63, -3.1, -0.2, 1.9], "bonds_at_the_saddle": "C–C 2.24 Å", "log10_prefactor": 14.1}, {"step": "SiH3CH3(g) → SiH3CH3*", "times": "2", "rev-vdW-DF2": [-0.85, 0.0, 5.1, 5.0, 5.0], "r²SCAN+rVV10": [-0.91, 0.0, 5.1, 5.0, 5.0], "optB88-vdW": [-0.7, 0.0, 5.1, 5.0, 5.0], "RPBE": [-0.1, 0.0, 2.2, 2.1, 2.1]}, {"step": "SiH3CH3* → SiH2CH3* + H*", "times": "2", "rev-vdW-DF2": [-0.69, 0.03, 13.0, 13.1, 13.1], "r²SCAN+rVV10": [-0.78, 0.03, 13.0, 13.1, 13.1], "optB88-vdW": [-0.6, 0.05, 12.9, 13.0, 13.0], "RPBE": [-0.62, 0.04, 13.0, 13.1, 13.1], "bonds_at_the_saddle": "Si–H 1.96 Å", "log10_prefactor": 13.3}, {"step": "SiH2CH3* → SiHCH3* + H*", "times": "2", "note": "In DFT further bonds parted beyond its top.", "rev-vdW-DF2": [-0.34, 0.06, 13.0, 13.0, 13.0], "r²SCAN+rVV10": [-0.39, 0.05, 13.0, 13.1, 13.1], "optB88-vdW": [-0.35, 0.08, 12.7, 12.8, 12.9], "RPBE": [-0.33, 0.06, 13.0, 13.0, 13.0], "bonds_at_the_saddle": "Si–H 2.02 Å", "log10_prefactor": 13.5}, {"step": "SiHCH3* → SiCH3* + H*", "times": "2", "rev-vdW-DF2": [-0.36, 0.03, 13.0, 13.1, 13.1], "r²SCAN+rVV10": [-0.43, 0.03, 13.0, 13.1, 13.1], "optB88-vdW": [-0.35, 0.06, 12.8, 12.9, 12.9], "RPBE": [-0.35, 0.03, 13.0, 13.1, 13.1], "bonds_at_the_saddle": "Si–H 1.97 Å", "log10_prefactor": 13.4}, {"step": "C2H2* → 2 CH*", "times": "1/3", "rev-vdW-DF2": [-0.37, 0.76, 5.8, 7.1, 8.1], "r²SCAN+rVV10": [-0.37, 0.94, 3.9, 5.5, 6.7], "optB88-vdW": [-0.4, 0.82, 5.2, 6.7, 7.7], "RPBE": [-0.22, 0.94, 4.0, 5.6, 6.8], "bonds_at_the_saddle": "C–C 1.82 Å", "log10_prefactor": 13.9}, {"step": "C2H2* → CHC* + H*", "times": "2/3", "rev-vdW-DF2": [-0.17, 0.88, 5.1, 6.5, 7.5], "r²SCAN+rVV10": [-0.12, 1.09, 2.9, 4.7, 5.9], "optB88-vdW": [-0.15, 0.97, 4.1, 5.7, 6.8], "RPBE": [0.01, 1.08, 3.0, 4.8, 6.0], "bonds_at_the_saddle": "C–H 1.50 Å", "log10_prefactor": 14.2}, {"step": "CHC* → C2* + H*", "times": "2/3", "rev-vdW-DF2": [0.69, 1.63, -2.4, 0.4, 2.3], "r²SCAN+rVV10": [0.72, 1.78, -3.9, -0.9, 1.2], "optB88-vdW": [0.74, 1.67, -2.8, 0.0, 2.0], "RPBE": [0.78, 1.72, -3.3, -0.4, 1.7], "bonds_at_the_saddle": "C–H 1.58 Å", "log10_prefactor": 14.7}, {"step": "SiCH3* + H* → CH4* + Si*", "times": "2", "rev-vdW-DF2": [0.63, 2.28, -10.3, -6.2, -3.3], "r²SCAN+rVV10": [0.78, 2.45, -12.2, -7.7, -4.6], "optB88-vdW": [0.49, 2.35, -11.1, -6.8, -3.8], "RPBE": [0.36, 2.26, -10.1, -6.0, -3.1], "bonds_at_the_saddle": "C–Si 2.14 Å, C–H 1.40 Å", "log10_prefactor": 13.8}, {"step": "C2* + CH* → CHCC*", "times": "2/3", "rev-vdW-DF2": [-0.43, 0.94, 2.9, 4.6, 5.8], "r²SCAN+rVV10": [-0.39, 1.03, 1.9, 3.8, 5.2], "optB88-vdW": [-0.46, 0.93, 3.0, 4.7, 5.9], "RPBE": [-0.4, 0.99, 2.3, 4.2, 5.5], "bonds_at_the_saddle": "C–C 2.00 Å", "log10_prefactor": 12.9}, {"step": "CHCC* + H* → CH2CC*", "times": "5/3", "rev-vdW-DF2": [0.15, 0.98, 2.0, 3.8, 5.1], "r²SCAN+rVV10": [0.19, 1.12, 0.5, 2.5, 4.0], "optB88-vdW": [0.2, 1.08, 1.0, 3.0, 4.3], "RPBE": [0.13, 0.99, 1.9, 3.7, 5.0], "bonds_at_the_saddle": "C–H 1.66 Å", "log10_prefactor": 12.4}, {"step": "CH2CC* + H* → CH3CC*", "times": "5/3", "rev-vdW-DF2": [-0.23, 0.95, 3.5, 5.3, 6.5], "r²SCAN+rVV10": [-0.21, 1.01, 2.8, 4.7, 6.0], "optB88-vdW": [-0.32, 0.93, 3.7, 5.4, 6.6], "RPBE": [-0.52, 0.84, 4.7, 6.2, 7.3], "bonds_at_the_saddle": "C–H 1.68 Å", "log10_prefactor": 13.6}, {"step": "CH3CC* + H* → CH3CCH*", "times": "5/3", "rev-vdW-DF2": [0.16, 0.0, 2.3, 3.9], "r²SCAN+rVV10": [0.11, 1.43, -1.6, 1.0, 2.8], "optB88-vdW": [0.14, 1.37, -1.0, 1.5, 3.2], "RPBE": [-0.04, 1.33, -0.6, 1.8, 3.5], "bonds_at_the_saddle": "C–H 1.48 Å", "log10_prefactor": 13.5}, {"step": "CH3CCH* → CH3CCH(g)", "times": "5/3", "rev-vdW-DF2": [2.55, 2.55, -8.7, -4.1, -0.9], "r²SCAN+rVV10": [2.81, 2.81, -11.5, -6.5, -2.9], "optB88-vdW": [2.5, 2.5, -8.2, -3.7, -0.6], "RPBE": [1.76, 1.76, -0.3, 2.8, 5.0], "log10_prefactor": 18.3}, {"step": "CH4* → CH4(g)", "times": "2", "rev-vdW-DF2": [0.14, 0.14, 11.4, 11.5, 11.5], "r²SCAN+rVV10": [0.14, 0.14, 11.4, 11.5, 11.5], "optB88-vdW": [0.18, 0.18, 11.0, 11.1, 11.2], "RPBE": [-0.06, 0.0, 13.0, 13.1, 12.9], "log10_prefactor": 12.7}, {"step": "2 H* → H2*", "times": "2/3", "values": "as above"}, {"step": "H2* → H2(g)", "times": "2/3", "values": "as above"}, {"step": "Nb* → Nb(s)", "reaction_energy_eV": {"rev-vdW-DF2": -0.3, "r²SCAN+rVV10": 0.05, "optB88-vdW": -0.34, "RPBE": -0.16}}, {"step": "1/2 Nb(s) + Si* → 1/2 NbSi2(s)", "times": "2", "reaction_energy_eV": {"rev-vdW-DF2": -0.68, "r²SCAN+rVV10": -0.78, "optB88-vdW": -0.56, "RPBE": -0.66}}]}]}, "competing_reactions": {"fastest_steps_of_each_reactant_and_ligand": {"NbCp(CO)4*": [{"step": "NbCp(CO)4* → NbCp(CO)3* + CO*", "values": "as above"}, {"step": "NbCp(CO)4* → NbCp(CO)4(g)", "rev-vdW-DF2": [1.59, 1.59, 3.0, 5.9, 7.9], "r²SCAN+rVV10": [1.74, 1.74, 1.4, 4.6, 6.8], "optB88-vdW": [1.5, 1.5, 4.0, 6.7, 8.6], "RPBE": [-0.58, 0.0, 13.0, 13.1, 13.1], "log10_prefactor": 19.9}, {"step": "NbCp(CO)4* → Nb(cyclo[CCHCHCHCH])(CO)4* + H*", "note": "Its top isn't a converged saddle, but is held where a learned potential's was.", "rev-vdW-DF2": [-0.29, 0.8, 4.7, 5.9, 6.7], "r²SCAN+rVV10": [-0.35, 0.93, 3.4, 4.8, 5.8], "optB88-vdW": [-0.32, 0.9, 3.6, 5.0, 6.0], "RPBE": [0.15, 1.2, 0.5, 2.4, 3.8], "log10_prefactor": 13.0}], "SiH3CH3*": [{"step": "SiH3CH3* → SiH2CH3* + H*", "values": "as above"}, {"step": "SiH3CH3* → SiH3CH3(g)", "rev-vdW-DF2": [0.85, 0.85, 7.8, 9.3, 10.4], "r²SCAN+rVV10": [0.91, 0.91, 7.2, 8.8, 9.9], "optB88-vdW": [0.7, 0.7, 9.4, 10.7, 11.5], "RPBE": [0.1, 0.1, 13.0, 13.1, 13.1], "log10_prefactor": 16.8}, {"step": "SiH3CH3* → SiH3* + CH3*", "rev-vdW-DF2": [-0.4, 1.22, -0.1, 2.1, 3.7], "r²SCAN+rVV10": [-0.5, 1.28, -0.7, 1.6, 3.3], "optB88-vdW": [-0.46, 1.29, -0.8, 1.5, 3.2], "RPBE": [-0.29, 1.31, -1.0, 1.4, 3.0], "bonds_at_the_saddle": "C–Si 2.25 Å", "log10_prefactor": 12.9}], "(Cp)*": [{"step": "(Cp)* → cyclo[CCHCHCHCH]* + H*", "rev-vdW-DF2": [-0.51, 0.97, 4.5, 6.1, 7.2], "r²SCAN+rVV10": [-0.63, 1.01, 4.1, 5.7, 6.9], "optB88-vdW": [-0.46, 0.99, 4.3, 5.9, 7.1], "RPBE": [-0.25, 0.86, 5.7, 7.1, 8.1], "bonds_at_the_saddle": "C–H 1.53 Å", "log10_prefactor": 14.6}, {"step": "(Cp)* → CHCHCHCHCH*", "rev-vdW-DF2": [-0.32, 1.23, 0.1, 2.3, 3.8], "r²SCAN+rVV10": [-0.26, -0.3, 1.9, 3.5], "optB88-vdW": [-0.27, 1.32, -0.9, 1.5, 3.1], "RPBE": [0.07, 1.54, -3.2, -0.4, 1.5], "bonds_at_the_saddle": "C–C 2.03 Å", "log10_prefactor": 13.1}], "CO*": [{"step": "CO* → CO(g)", "values": "as above"}, {"step": "CO* → C* + O*", "rev-vdW-DF2": [-1.03, 1.04, 1.1, 2.9, 4.2], "r²SCAN+rVV10": [-1.07, 1.14, 0.1, 2.1, 3.5], "optB88-vdW": [-1.15, 1.02, 1.3, 3.1, 4.4], "RPBE": [-0.53, 1.43, -3.0, -0.5, 1.3], "bonds_at_the_saddle": "C–O 1.76 Å", "log10_prefactor": 12.1}]}, "the_precursor_alone": {"about": "One dose and purge of the precursor on the clean face at 400 °C, in rev-vdW-DF2's simulation.", "gases_given_off_less_taken_up_per_nm2": {"CO(g)": 10, "NbCp(CO)4(g)": -2.6, "H2(g)": 1.3}, "left_on_each_nm2": {"Nb(cyclo[CCHCHCHCH])*": 2.6, "Si*": 2.0, "O*": 0.053}, "one_of_its_routes": "NbCp(CO)4(g) → Nb(cyclo[CCHCHCHCH])* + 4 CO(g) + 1/2 H2(g)", "steps": [{"step": "NbCp(CO)4(g) → NbCp(CO)4*", "values": "as above"}, {"step": "NbCp(CO)4* → NbCp(CO)3* + CO*", "values": "as above"}, {"step": "NbCp(CO)3* → NbCp(CO)2* + CO*", "values": "as above"}, {"step": "NbCp(CO)2* → NbCp(CO)* + CO*", "values": "as above"}, {"step": "NbCp(CO)* → Nb(Cp)* + CO*", "values": "as above"}, {"step": "Nb(Cp)* → Nb(cyclo[CCHCHCHCH])* + H*", "values": "as above"}, {"step": "CO* → CO(g)", "times": "4", "values": "as above"}, {"step": "2 H* → H2*", "times": "1/2", "values": "as above"}, {"step": "H2* → H2(g)", "times": "1/2", "values": "as above"}]}, "by_thermodynamics": {"about": "Each reactant's most favourable overall reaction by itself or with the film, whatever its rate, among the calculated solids and this network's gases, by rev-vdW-DF2's free energy at 300 °C.", "NbCp(CO)4": {"reaction": "10/3 NbSi2(s) + NbCp(CO)4(g) → 2 SiO2(s) + 13/3 NbC(s) + 14/3 SiC(s) + 5/2 H2(g)", "electronic energy, and free energy at 200, 300 and 400 °C with each gas at 1 bar, in eV": {"rev-vdW-DF2": [-14.26, -14.57, -14.5, -14.44], "r²SCAN+rVV10": [-15.83, -16.14, -16.07, -16.01], "optB88-vdW": [-15.47, -15.78, -15.72, -15.66], "RPBE": [-9.49, -9.8, -9.73, -9.67]}, "agreement": "The functionals agree on the sign at 300 °C, where they differ by up to 6.34 eV, or 45% of its mean size."}, "SiH3CH3": {"reaction": "SiH3CH3(g) → SiC(s) + 3 H2(g)", "electronic energy, and free energy at 200, 300 and 400 °C with each gas at 1 bar, in eV": {"rev-vdW-DF2": [-0.01, -1.2, -1.38, -1.57], "r²SCAN+rVV10": [0.08, -1.11, -1.29, -1.48], "optB88-vdW": [0.03, -1.17, -1.35, -1.53], "RPBE": [0.6, -0.59, -0.77, -0.96]}, "agreement": "The functionals agree on the sign at 300 °C, where they differ by up to 0.61 eV, or 51% of its mean size."}}, "decomposition_in_the_gas": {"method": "Single points in Gaussian bases in our DFT code, on PBE0-D3(BJ) structures, for the single steps that a search with the learned potential OrbMol-v2 found likeliest. Saddles have transition-state theory's rates, and bonds that break without one a ceiling, from rejoining at every collision. The rates are for 10 Pa of the vapour in 100 Pa of N2, and are forward ones alone, so less is lost where the products rejoin. Surfaces, chains and routes of several steps aren't counted, and can be far faster. Against 5 measured rates of silanes' and aluminium alkyls' eliminations at high pressure, the rates were off by a mean factor of 18.1 in ωB97M-V, 19.8 in PBE0-D3(BJ) and 86.0 in r²SCAN-D4. As free-energy barriers, in ωB97M-V, 8 differences between them of over 0.2 eV (0.68 on average) were 29% off, and 100% had the right sign. So ωB97M-V missed our pass mark (tenfold, with differences under 50% off and 85% right in sign). No transition metal's rate was checked, nor the slowing at low pressure. These rates aren't in the simulation.", "NbCp(CO)4": {"fastest_at_400_°C": "NbCp(CO)4 → NbCp(CO)3 + CO", "doubts": ["Some of these results are doubtful; see the notes after them."], "log10 of a ceiling on the calculated channels' forward rate per second at 200, 300 and 400 °C": {"ωB97M-V": [1.4, 4.4, 5.9], "PBE0-D3(BJ)": [-3.1, 0.7, 3.5], "r²SCAN-D4": [-4.2, -0.1, 2.7], "ωB97M(2)": [-2.1, 1.6, 4.2], "CCSD(T)": [-1.4, 2.2, 4.6]}, "notes_on_the_results": {"doubts": ["The fastest channel, NbCp(CO)4 → NbCp(CO)3 + CO, needs a change of spin, so its real rate may be lower by many powers of ten.", "ωB97M-V's energy of NbCp(CO)4 → NbCp(CO)3 + CO is 26 kJ/mol below CCSD(T)'s 198 (both electronic), so the main value is unsure."]}}, "SiH3CH3": {"fastest_at_400_°C": "SiH3CH3 → SiHCH3 + H2", "doubts": ["This molecule is one of the check's. At 915 °C and high pressure, ωB97M-V's rate for single molecules is 1.8 times too slow."], "log10 of the calculated channels' forward rate per second at 200, 300 and 400 °C": {"ωB97M-V": [-14.1, -9.2, -5.7], "PBE0-D3(BJ)": [-12.9, -8.2, -4.9], "r²SCAN-D4": [-12.6, -7.9, -4.7], "ωB97M(2)": [-15.1, -10.0, -6.4], "CCSD(T)": [-14.6, -9.5, -6.0]}}}}, "simulated_growth": {"about": "Simulated every 25 °C. Growth is the metal's atoms a nm² in the last cycle, and counts from 0.15. It's unlimited, as in chemical vapour deposition, if it's over 30 or if a dose of the precursor by itself still deposits over a quarter as much after 200 to 1,900 s of it, on the shared steps, which lack any traps or routes that this cycle's add. That deposit may then still be changing, by tenfold or more. What one reactant deposits otherwise is named at about that share, and etching is a net loss of the metal. Such rates assume an endless supply of gas. Self-limited growth needn't be saturated, since the cycle may clear the residues that stop a reactant by itself. A window is where growth is self-limited, the metal's share of the deposit is within 9 at.% of the film's, the precursor doesn't go on depositing with its residues, and no foreign solid is named. One is named only if it's favoured at the end of every dose (in unlimited growth, of the precursor's), among the elements and the incomplete set of compounds, nearly all binary, that were calculated. The face also has to hold over one atom a nm² of each of its foreign elements, even if only in whole ligands, so a solid may be favoured within a window too. Of several, the one that gains most for each of its atoms is named, though another may be more stable. All four functionals put every checked deposition from a halide, a carbonyl or RuO4 too far uphill, by about half of its enthalpy's mean size, so a lack of growth, or etching, may be false even where they agree.", "doubt": "The precursor's carbon has no sink in the model's main runs, so any that stays shuts the face, and limits the growth by assumption. A lack of deposition by the precursor alone, or a window's upper end, is therefore no sign that it's stable. In the other limit, if its carbon can also become graphite with no barrier, which may be too easy, the precursor alone first goes on depositing at 650 °C in rev-vdW-DF2. Only bare C atoms and chains become graphite, so any other fragments can jam the face, and delay that by over 100 K. Near or below the simulated amounts of Nb(Cp)* and Si*, DFT's layers rebuild the face or react, so their saturation is unsure, and a real face may go on reacting.", "rev-vdW-DF2": {"outcomes": {"50 to 100 °C": "no growth of NbSi2, with solid NbC favoured", "125 to 250 °C": "no growth of NbSi2, with solid C favoured", "275 to 650 °C": "no growth of NbSi2, with solid SiC favoured"}, "°C": [100, 150, 200, 250, 300, 350, 400], "Nb in a cycle": [0, 0, 0, 0, 0, 0, 0], "Si in a cycle": [0, 0, 0, 0.019, 0, 0, 0], "Nb from the precursor alone, with no sink for its carbon": [0, 0, 0, 0, 0, 0, 0], "Nb from the precursor alone, if its residues can form solids, and its carbon graphite, with no barrier": [0, 0, 0, 0, 0, 0, 0], "still_changing_in_the_last_cycle": "575 °C", "C left in broken ligands by its first dose": [0, 0.0062, 0.33, 5.2, 12, 13, 13], "at_400_°C_where_the_cycles_give_no_growth": {"left_on_each_nm2": {"Si*": 16, "Nb(cyclo[CCHCHCHCH])*": 2.6, "CCC*": 1.0, "CCHCHC*": 0.55}, "most_limiting_step": "Nb(cyclo[CCHCHCHCH])* → Nb* + cyclo[CCHCHCHCH]*, in the dose and purge of SiH3CH3. Its barrier on the bare face is 2.76 eV. Made ten times faster both ways, it raises the growth a few cycles later from 3.5e-06 to 3.5e-05, the most of 27 tried that pile up no residue. Over the last 20 of 200 more cycles the mean growth is 3.4e-05 with that haste, and 3.5e-06 without. It makes a bare adatom, which real growth may not need."}}, "r²SCAN+rVV10": {"outcomes": {"50 °C": "no growth of NbSi2, with solid C favoured", "75 to 125 °C": "no growth of NbSi2, with solid NbC favoured", "150 to 275 °C": "no growth of NbSi2, with solid C favoured", "300 to 650 °C": "no growth of NbSi2, with solid SiC favoured"}, "°C": [100, 150, 200, 250, 300, 350, 400], "Nb in a cycle": [0, 0, 0, 0, 0, 0, 0], "Si in a cycle": [0, 0, 0, 0, 0, 0, 0], "Nb from the precursor alone, with no sink for its carbon": [0, 0, 0, 0, 0, 0, 0], "Nb from the precursor alone, if its residues can form solids, and its carbon graphite, with no barrier": [0, 0, 0, 0, 0, 0, 0], "still_changing_in_the_last_cycle": "600 to 625 °C", "C left in broken ligands by its first dose": [0, 0, 0.016, 0.53, 6.1, 12, 13], "at_400_°C_where_the_cycles_give_no_growth": {"left_on_each_nm2": {"Si*": 8.5, "SiCH3*": 3.0, "Nb(cyclo[CCHCHCHCH])*": 2.6, "CCHCHC*": 1.2}, "most_limiting_step": "Nb(cyclo[CCHCHCHCH])* → Nb* + cyclo[CCHCHCHCH]*, in the dose and purge of SiH3CH3. Its barrier on the bare face is 2.89 eV. Made ten times faster both ways, it raises the growth a few cycles later from 3.6e-07 to 3.6e-06, the most of 31 tried that pile up no residue. Over the last 20 of 200 more cycles the mean growth is 3.6e-06 with that haste, and 3.6e-07 without. It makes a bare adatom, which real growth may not need."}}, "optB88-vdW": {"outcomes": {"50 to 100 °C": "no growth of NbSi2, with solid NbC favoured", "125 to 250 °C": "no growth of NbSi2, with solid C favoured", "275 to 650 °C": "no growth of NbSi2, with solid SiC favoured"}, "°C": [100, 150, 200, 250, 300, 350, 400], "Nb in a cycle": [0, 0, 0, 0, 0, 0, 0], "Si in a cycle": [0, 0, 0, 0.013, 0, 0, 0], "Nb from the precursor alone, with no sink for its carbon": [0, 0, 0, 0, 0, 0, 0], "Nb from the precursor alone, if its residues can form solids, and its carbon graphite, with no barrier": [0, 0, 0, 0, 0, 0, 0], "still_changing_in_the_last_cycle": "275 and 550 to 575 °C", "C left in broken ligands by its first dose": [0, 0, 0.02, 0.65, 7.2, 13, 13], "at_400_°C_where_the_cycles_give_no_growth": {"left_on_each_nm2": {"Si*": 14, "Nb(cyclo[CCHCHCHCH])*": 2.6, "CCC*": 1.3, "SiCH3*": 0.52}, "most_limiting_step": "Nb(cyclo[CCHCHCHCH])* → Nb* + cyclo[CCHCHCHCH]*, in the dose and purge of SiH3CH3. Its barrier on the bare face is 2.73 eV. Made ten times faster both ways, it raises the growth a few cycles later from 5.9e-06 to 5.9e-05, the most of 27 tried that pile up no residue. Over the last 20 of 200 more cycles the mean growth is 5.9e-05 with that haste, and 5.9e-06 without. It makes a bare adatom, which real growth may not need."}}, "RPBE": {"outcomes": {"50 °C": "no growth of NbSi2", "75 to 200 °C": "no growth of NbSi2, with solid Nb6C5 favoured", "225 °C": "no growth of NbSi2, with solid C favoured", "250 to 650 °C": "no growth of NbSi2, with solid SiC favoured"}, "°C": [100, 150, 200, 250, 300, 350, 400], "Nb in a cycle": [0, 0, 0, 0, 0, 0, 0], "Si in a cycle": [0, 0, 0, 0, 0, 0, 0], "Nb from the precursor alone, with no sink for its carbon": [0, 0, 0, 0, 0, 0, 0], "Nb from the precursor alone, if its residues can form solids, and its carbon graphite, with no barrier": [0, 0, 0, 0, 0, 0, 0], "C left in broken ligands by its first dose": [0, 0, 0, 0, 0, 0, 0], "at_400_°C_where_the_cycles_give_no_growth": {"left_on_each_nm2": {"Si*": 16, "CCC*": 3.8}}}, "rev-vdW-DF2, if every adsorbate crowds every other": {"50 °C": "no growth of NbSi2, with solid C favoured", "75 °C": "no growth of NbSi2, with solid NbC favoured", "100 °C": "no growth of NbSi2, with solid Nb6C5 favoured", "125 °C": "no growth of NbSi2", "150 to 200 °C": "no growth of NbSi2, with solid Nb6C5 favoured", "225 to 275 °C": "no growth of NbSi2, with solid NbC favoured", "300 to 575 °C": "no growth of NbSi2, with solid SiC favoured", "600 to 650 °C": "no growth of NbSi2"}}, "one_simulated_cycle": {"about": "Cycle 100 of rev-vdW-DF2's simulation at 400 °C, on each nm². Only the largest amounts are given.", "doses": [{"dose": "NbCp(CO)4", "gases_given_off_less_taken_up": {}, "left_after_its_purge": {"Si*": 16, "Nb(cyclo[CCHCHCHCH])*": 2.6, "CCC*": 1.0, "CCHCHC*": 0.55, "SiCH3*": 0.082, "O*": 0.053}, "change_in_solids": {}}, {"dose": "SiH3CH3", "gases_given_off_less_taken_up": {"H2(g)": 0.015, "SiH3CH3(g)": -0.0085, "CH3(g)": 0.0085}, "left_after_its_purge": {"Si*": 16, "Nb(cyclo[CCHCHCHCH])*": 2.6, "CCC*": 1.0, "CCHCHC*": 0.55, "SiCH3*": 0.08, "O*": 0.053}, "change_in_solids": {}}], "atoms_still_piling_up_in_each_cycle": {"Si": 0.0085}}, "simulated_window_up_to_400_°C": {"rev-vdW-DF2": "none", "r²SCAN+rVV10": "none", "optB88-vdW": "none", "RPBE": "none", "agreement": "No functional has one.", "rev-vdW-DF2, if every adsorbate crowds every other": "none"}}